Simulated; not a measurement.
{"formula": "RaMnP2O7", "space_group": "P-1", "property": "magnetic ground state among collinear orders", "method": {"name": "r²SCAN+U (U = 1.7 eV on Mn)", "program": "dft", "known_error": "On oxides and halides with a U in our tests, it told rightly whether a magnet has a net moment or is an antiferromagnet in 158 of 184, missed measured ordered moments by 0.3 μB on average, and gave an order to 10 of 11 that really have none."}, "notes": ["The moments are spins alone, and a site's is that within a sphere whose radius is about 0.4 of its atom's shortest bond.", "The values with spin–orbit coupling rest on a further run, with no atom moved and the spins started along c. All the others leave it out.", "Nearly all the compounds of Ra from which the hull is built are copies of like elements' compounds, so a missing competing phase is likelier than usual.", "In our tests on oxides of divalent Mn or Ni, the gap in r²SCAN with a U was mostly too narrow, by up to 1.8 eV."], "caution": "Some of these results are doubtful; see the notes after them.", "values": {"magnetic_order": "antiferromagnetic", "kind_of_order_is_decided_in_this_method": true, "net_moment_μB_per_formula_unit": 0.0, "site_moments_μB": {"Mn": [4.18, -4.18]}, "with_spin_orbit": {"sizes_of_spin_moments_μB": {"Mn": 4.18}}, "without_it_on_the_same_k_points": {"sizes_of_spin_moments_μB": {"Mn": 4.18}}, "list_of_orders": [{"order": "the ground state's order (spins opposed in all of the Mn–Mn pairs at 3.39 Å, none at 4.16 Å, none at 6.14 Å and none at 6.38 Å)", "energy_meV_per_magnetic_atom": -2.6}, {"order": "spins opposed in all of the Mn–Mn pairs at 3.39 Å, none at 4.16 Å, all at 6.14 Å and none at 6.38 Å", "energy_meV_per_magnetic_atom": -2.6}, {"order": "spins opposed in all of the Mn–Mn pairs at 3.39 Å, none at 4.16 Å, none at 6.14 Å and all at 6.38 Å", "energy_meV_per_magnetic_atom": -2.6}, {"order": "spins opposed in all of the Mn–Mn pairs at 3.39 Å, none at 4.16 Å, all at 6.14 Å and all at 6.38 Å", "energy_meV_per_magnetic_atom": -2.6}, {"order": "parallel spins", "energy_meV_per_magnetic_atom": 0}]}, "structure": {"cell": {"a": 5.48, "b": 7.416, "c": 7.749, "alpha": 102.53, "beta": 91.03, "gamma": 93.05}, "sites": [["Ra", "2i", 0.2183, 0.2728, 0.4326], ["Mn", "2i", 0.2074, 0.116, 0.8983], ["P", "2i", 0.2853, 0.6843, 0.9033], ["P", "2i", 0.2861, 0.767, 0.2853], ["O", "2i", 0.0622, 0.8844, 0.2995], ["O", "2i", 0.0971, 0.8348, 0.9072], ["O", "2i", 0.2231, 0.514, 0.7646], ["O", "2i", 0.2656, 0.6277, 0.0932], ["O", "2i", 0.2835, 0.6499, 0.4222], ["O", "2i", 0.4572, 0.2281, 0.1033], ["O", "2i", 0.4774, 0.1125, 0.7056]], "relaxed_in": "r²SCAN+U (U = 1.7 eV on Mn)", "starting_structure": "a guess, made by putting other elements into another crystal's structure, with its cell estimated from like compounds, by learned potentials and a fit to DFT's volumes"}, "ground_state": {"method": "r²SCAN+U", "program": "dft", "energy_above_hull_meV_per_atom": 0}, "notes_on_the_results": {"notes": ["By their coarse meshes of k-points, the list's energies can be several meV off.", "Spins are opposed in all of the Mn–Mn pairs at 3.39 Å and in none at 4.16 Å. The spins form alternating (1 1 −1) layers, 4.0 Å apart.", "This is the lowest state found from 16 collinear starts. The list's distances and energies, per Mn, are from rougher runs with fewer k-points, on the structure relaxed from parallel spins. With the full k-points, and relaxed only where that promised a gain, this state lies 2.6 meV per Mn below parallel spins. Relaxing this order promised next to no gain, so its structure is the one to which the parallel start relaxed. The list leaves out further states, from −2.4 up."]}}